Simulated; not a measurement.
{"formula": "CoPtCrO6", "space_group": "C2/c", "property": "band gap", "method": {"name": "HSE06, without phonons or spin–orbit coupling", "program": "dft", "known_error": "In our tests HSE06 and r²SCAN disagreed on which magnets are half-metals, as on Co₂MnSi and Co₂FeSi, and we have no test of one spin's gap against measurement."}, "notes": ["HSE06 exaggerates a metal's splitting of the spins, and can make a half-metal of one that really has no such gap, or no moments.", "The calculation keeps the crystal's symmetry, so it could miss a gap that needs orbitals or charges to order, or atoms to pair.", "Spin–orbit coupling, which is left out, can open a gap in a partly filled 4d or 5d shell.", "The remaining notes are on the crystal's structure and ground state.", "The crystal's structure is within 0.1 Å of space group P-31c.", "r²SCAN+U can choose the wrong magnetic order, or give one to a crystal that really has none.", "With a U, an order of the d orbitals can distort a crystal far more than it really does."], "caution": "The crystal's structure or ground state is in some doubt; see the notes after the results.", "values": {"band_gap_eV": 0.0, "gap_of_one_spin_eV": 4.2, "sizes_of_the_largest_moments_within_atomic_spheres_μB": {"Co": 3.06, "Cr": 1.84, "O": 0.3, "Pt": 0.21}}, "structure": {"cell": {"a": 4.972, "b": 8.553, "c": 8.561, "beta": 90.25}, "sites": [["Co", "4a", 0, 0, 0], ["Pt", "4e", 0, 0.332, 0.25], ["Cr", "4e", 0, 0.6683, 0.25], ["O", "8f", 0.156, 0.4945, 0.629], ["O", "8f", 0.1633, 0.1737, 0.6271], ["O", "8f", 0.1799, 0.1676, 0.1262]], "relaxed_in": "r²SCAN+U (U = 2.3 eV on Co and 1 eV on Cr)", "starting_structure": "a calculated one from the Alexandria database"}, "ground_state": {"method": "r²SCAN+U", "program": "dft", "energy_above_hull_meV_per_atom": 148, "band_gap_eV": 0.0, "band_gap_with_spin_orbit_eV": 0.0, "magnetic_order": "ferrimagnetic", "kind_of_order_is_decided_in_this_method": false}, "notes_on_the_results": {"notes": ["The valence and conduction bands overlap, by at least 0.26 eV.", "It is a half-metal in HSE06: the majority spin has a gap of 4.20 eV, with the Fermi level about 1.0 eV above the gap's lower edge.", "In r²SCAN+U it is a half-metal too.", "The remaining notes are on the crystal's structure and ground state.", "The crystal's relaxation began in space group P-31c with 18 atoms in the primitive cell, and didn't keep that symmetry.", "The magnetic order is undecided, since the states that were compared may fill their orbitals differently.", "The crystal comes out as a metal with its U, which suits insulators: a U favours moments, and an order of charges or orbitals that would open a gap can be missed."]}, "run_times": {"this_property": ["HSE06 single point with band energies, 2 runs (18 atoms, 108 k-points, bands at 12 k-points, spin-polarised): 3.0 to 6.2 min each on 16 vCPUs.", "PBEsol+U single point, 6 runs (18 atoms, 18 k-points, spin-polarised): 11 to 31 s each on 4 vCPUs (Intel Xeon), summing to 2.4 min.", "PBEsol+U search for the lowest filling of the orbitals (18 atoms, 18 k-points, spin-polarised, light settings): 3.0 min on 4 vCPUs (Intel Xeon).", "Together these used 2.8 vCPU-hours."]}}